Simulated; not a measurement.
{"formula": "Pd4AuAs", "space_group": "C2/m", "property": "relaxed structure and formation energy", "method": {"name": "r²SCAN", "program": "dft", "known_error": "On alloys and other crystals with few anions or none in our tests, it missed measured formation enthalpies by 0.05 eV per atom and volumes by 1.5% on average. Its competing phases and elements may have used any of our builds. Put on one zero, their energies agreed within 0.13 meV per atom in nine of ten, but about one magnetic run in fifty ended in another state."}, "notes": ["A learned potential took the relaxation's first steps, and DFT finished it. No distortion of lower symmetry was looked for, except any that an order of spins or orbitals brings, so the crystal may be unstable against one.", "The values with spin–orbit coupling rest on a further run, with no atom moved. All the others leave it out.", "The hull is built from a list of measured and predicted phases of these elements, in the same method. Most of those were relaxed by a learned potential and then loosely by DFT, which in a few left the potential's cell as it was.", "In our tests the cohesive energies of 22 transition metals missed by 0.4 eV per atom on average, and a compound carries its elements' errors in proportion.", "The states at the Fermi level are averaged over about 0.1 eV.", "A label such as Pd1 counts that element's sites, in the structure's order.", "The formation energy is relative to fcc Pd (ferromagnetic in r²SCAN, unlike the real metal; the moments lower that metal by about 10 meV per Pd atom), fcc Au and black As (not its usual form).", "Our list of phases has no other structure of this formula, so none was compared."], "values": {"formation_energy_eV_per_atom": -0.244, "energy_above_hull_meV_per_atom": 39, "cohesive_energy_eV_per_atom": 4.03, "band_gap_eV": 0.0, "states_at_fermi_level_per_eV_per_atom": 0.38, "unenhanced_sommerfeld_coefficient_mJ_per_K2_per_mol_of_atoms": 0.9, "density_g_per_cm3": 12.32, "volume_Å3_per_atom": 15.68, "magnetic_order": "none", "formation_energy_with_spin_orbit_eV_per_atom": -0.242, "band_gap_with_spin_orbit_eV": 0.0, "states_at_fermi_level_with_spin_orbit_per_eV_per_atom": 0.39, "dimensions_of_bonding": 3, "is_polar": false, "nearest_neighbours_Å": {"Pd–As": 2.42, "Au–As": 2.79}, "neighbours": {"Pd1": "2 As at 2.51 Å (111° apart), 4 Au (2 at 2.82 and 2 at 2.95 Å) and 5 Pd (1 at 2.85, 2 at 2.92 and 2 at 3.03 Å)", "Pd2": "1 As at 2.42 Å, 10 Pd at 2.78 to 2.90 Å and 1 Au at 2.90 Å", "Pd3": "2 As at 2.51 and 2.60 Å, 8 Pd at 2.78 to 2.98 Å and 2 Au at 2.83 and 2.84 Å", "Au": "2 As at 2.79 and 3.07 Å, 1 Au at 2.81 Å and 9 Pd at 2.82 to 2.95 Å [1 more As at 3.52 Å]", "As": "7 Pd (1 at 2.42, 4 at 2.51 and 2 at 2.60 Å) and 2 Au at 2.79 and 3.07 Å"}, "lowest_mixture_of_other_formulas": [{"formula": "Pd3As", "space_group": "I-4", "share_of_atoms": 0.467, "formation_energy_eV_per_atom": -0.368, "structure_is_from": "the Materials Project"}, {"formula": "Pd5AuAs", "space_group": "P4/mmm", "share_of_atoms": 0.35, "formation_energy_eV_per_atom": -0.263, "structure_is_by_analogy": true}, {"formula": "Pd4Au7", "space_group": "P-1", "share_of_atoms": 0.183, "formation_energy_eV_per_atom": -0.107, "structure_is_by_analogy": true}], "energy_above_that_mixture_meV_per_atom": 39}, "structure": {"cell": {"a": 5.712, "b": 7.745, "c": 8.66, "beta": 100.84}, "sites": [["Pd", "4g", 0, 0.1841, 0], ["Pd", "4i", 0.2536, 0, 0.5099], ["Pd", "8j", 0.0461, 0.2466, 0.675], ["Au", "4i", 0.3513, 0, 0.8512], ["As", "4i", 0.1958, 0, 0.226]], "relaxed_in": "r²SCAN", "before_relaxation": {"source": "a calculated one, made by putting other elements into a structure from the Materials Project or the Crystallography Open Database and relaxing it with the learned potential PET-OMat", "space_group": "C2/m", "cell": {"a": 5.75, "b": 7.798, "c": 8.724, "beta": 100.57}, "sites": [["Pd", "4g", 0, 0.1828, 0], ["Pd", "4i", 0.2518, 0, 0.5094], ["Pd", "8j", 0.0444, 0.2478, 0.6751], ["Au", "4i", 0.3487, 0, 0.8523], ["As", "4i", 0.1975, 0, 0.2253]]}}, "notes_on_the_results": {"notes": ["No lower state came from starting with parallel spins."]}, "run_times": {"relaxation_and_ground_state": ["The learned potential PET-MAD, first guess at the structure, which DFT may not use (12 atoms): 14 s on 4 vCPUs (AMD EPYC).", "r²SCAN single point, 2 runs (12 atoms): 30 s (48 k-points, spin-polarised) and 31 s (180 k-points, light settings) on 4 vCPUs (Intel Xeon).", "r²SCAN single point, 3 runs (12 atoms): from 7 s (180 k-points, spin-polarised, light settings) to 13 s (540 k-points) on 16 vCPUs (AMD EPYC), summing to 28 s.", "r²SCAN relaxation (12 atoms, 240 k-points, 5 steps): 17 s on 16 vCPUs (AMD EPYC).", "r²SCAN single point with band energies (12 atoms, 252 k-points, bands at 304 k-points): 18 s on 16 vCPUs (AMD EPYC).", "r²SCAN single point with density of states (12 atoms, 108 k-points, 864-point k-mesh for the density of states): 13 s on 16 vCPUs (AMD EPYC).", "r²SCAN+SOC single point with density of states (12 atoms, 108 k-points, 864-point k-mesh for the density of states): 70 s on 16 vCPUs (Intel Xeon).", "Together these used 44 vCPU-minutes."]}}